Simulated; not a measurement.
{"film": "amorphous In–Ga–Zn oxide (In:Ga:Zn = 2:1:1)", "defect": "one H in an oxygen vacancy", "method": "Plane-wave PAW DFT in VASP 6.6.1, with the potentials In_d, Ga_d_GW, Zn, O and H, at 450 eV, in a periodic amorphous cell of about 72 metal atoms, made self-consistent at the one k-point (¼, ¼, ¼). Each run begins with a rough one in PBEsol, which in a charged cell gives a BRMIX warning, as it starts from neutral atoms. Every run is a single point at a structure that r²SCAN relaxed in our DFT code, in a cell that a learned potential had quenched. A defect's structure is a minimum from a search about one site. It needn't be the lowest there, nor its charge the stable one. The cell has one defect for about 100 O, and a uniform background cancels any charge. Its O are matched to the perfect film's by the least movement, which also names any vacant site, and a distance from the defect is from the nearest of that site and its H. r²SCAN and LAK are meta-GGAs, and HSE06 is a screened hybrid. A quadrupole coupling, as NMR sees it, is C_Q = eQV_zz/h, where V_zz is the largest principal value in size of the electric field gradient at the nucleus, with the atoms at rest and no spin. η is that tensor's asymmetry, from 0 to 1, and near 1 the sign of C_Q means little. Q is 2.85783 for ²H, −25.58 for ¹⁷O, 772 for ¹¹⁵In, 107 for ⁷¹Ga and 122 for ⁶⁷Zn, in mb (Pyykkö, Mol. Phys. 116, 1328, 2018), the last good to 8%. The cores are frozen, so their polarisation is left out. The atoms described are any H, any hydroxyl's O, the nearest metal to any H on metal and, where electrons are trapped, the nearby metal or pair of metals whose spheres gain most s electrons in r²SCAN. Beside an H, those must also match the metals that hold the electrons in our DFT code. If that leaves no O or no metal, the most changed one is added, which is that within 4 Å whose 1s level the defect moves most, up or down. In, Ga and Zn count as bonded to O within 2.65, 2.35 and 2.5 Å, and to H within 2.45, 2.2 and 2.25, and H to O within 1.3.", "film's_making": "The film is modelled by 8 cubic, periodic and stoichiometric cells of 171 atoms, with no surface and no hydrogen of their own. A learned potential cooled each from a melt, at 10 K/ps from 1,900 to 700 K, at no pressure. r²SCAN relaxed the cells to zero pressure, though a cube keeps a shear stress of about 1 GPa, and aged them: it put a vacancy (neutral, and +2) or a proton at each O, or a hydride beside each metal atom, relaxed, undid that and relaxed again, and kept any form that was over 0.04 eV lower with no O–O or metal–metal bond. A wider search can still find lower ones. A sputtered or ALD film isn't made so, and its structure may differ.", "known_errors": "Against PySCF's r²SCAN with all electrons in 11 small molecules, the gradients at In, Ga and Zn were on average 10 to 12% too small with the usual potentials, and 2 to 4% with semicore ones, which free the next s and p shells. With either they were about 4% too small at O, and 3% too large at H. In four cells of amorphous InGaZnO₄, semicore potentials raised In's by 10%, Ga's by 9% and Zn's by 4%. No value here is corrected for that. In five defects' cells with the usual potentials, a cutoff of 600 eV or four k-points moved an element's in r²SCAN by under 1% on average. No larger cell was tried, and no second code has repeated a film.", "lab_check": "Against seven measured couplings of Zn, Ga and O in crystalline oxides and hydroxides, r²SCAN's median miss was 20%, which misses our bar of 15%, LAK's 20% and HSE06's 18%. r²SCAN's were 20 to 26% too small at three Ga, 43% at the one Zn, and up to 17% too large at three O. With semicore potentials, which we tried afterwards, its median miss was 18%. We found none at In or H, or in a film.", "series": "Quadrupole couplings: single H atoms in oxygen vacancies in amorphous In–Ga–Zn oxide (In:Ga:Zn = 2:1:1)", "cell": {"name": "cell 7, site 149", "atoms_with_no_defect": "In36 Ga18 Zn18 O99", "side_Å": 13.11, "film's_density_g/cm³": 6.1}, "charge": "−1", "hydrogen_is": "H on metal", "metals_about_the_vacant_site_in_the_perfect_film": "In3Zn", "atoms_within_4_Å_of_the_defect_or_described_below,_by_their_numbers_in_this_cell,_xyz_in_Å": "the vacant site: 0.13 0.54 -0.14; H 170: 0.00 0.00 0.00; Zn 67: -1.11 0.33 1.20; In 28: -0.23 -1.00 -1.62; O 120: -1.74 2.00 0.33; O 161: 1.18 -2.25 -0.83; In 33: -0.03 3.23 0.35; O 76: 1.95 2.55 0.23; In 21: 1.83 1.11 2.00; O 160: -0.10 0.59 2.83; O 92: -2.26 -0.41 -1.79; O 108: 0.60 0.19 -3.06; O 80: -2.48 -0.95 1.47; O 78: 0.13 3.40 -1.81; O 148: 2.79 -0.68 1.65; Zn 57: -1.26 -2.59 1.87; In 32: -3.01 1.47 -1.20; In 1: 2.07 -2.67 1.12; O 84: 0.52 -2.52 2.52; O 81: -1.76 -3.26 0.13; O 134: 3.54 -0.06 -1.72; In 17: -3.38 -1.88 -0.23; Zn 71: 0.44 -1.06 3.75; Zn 58: 3.03 -1.99 -1.64", "about_this_form": ["A wider search in r²SCAN has since found a lower form at this site and charge.", "In r²SCAN this form's highest filled level lies over the conduction edge or within 0.3 eV of it, so in a larger cell the band may take its electrons.", "Its H is bonded as at charge +1, and metals nearby trap the two further electrons. Except in Ga-rich films with no In, such forms nearly always lie over their site's form at +1 in HSE06, even with the Fermi level at the conduction edge."], "nuclei": [{"nucleus": "²H of atom 170", "is": "an H on metal", "neighbours_(and_how_many_O_each_metal_has)": "Zn at 1.67 Å (3 O), In at 1.92 Å (4 O); nearest O at 2.67 and 2.68 Å", "C_Q_MHz": {"r²SCAN": 0.06, "LAK": 0.062, "HSE06": 0.062}, "η": {"r²SCAN": 0.33, "LAK": 0.32, "HSE06": 0.33}}, {"nucleus": "¹⁷O of atom 160", "is": "the most changed O within 4 Å", "neighbours_(and_how_many_O_each_metal_has)": "Zn at 1.94 Å (3 O), Zn at 1.96 Å (4 O), In at 2.16 Å (3 O), In at 2.17 Å (5 O)", "from_the_defect_Å": 2.89, "in_the_perfect_film": "Zn at 1.89 Å (4 O), Zn at 1.89 Å (4 O), In at 2.06 Å (5 O)", "moved_from_there_Å": 0.31, "in_the_perfect_film_in_r²SCAN": {"C_Q_MHz": 3.82, "η": 0.38}, "C_Q_MHz": {"r²SCAN": 1.59, "LAK": 1.57, "HSE06": 1.81}, "η": {"r²SCAN": 0.36, "LAK": 0.37, "HSE06": 0.25}}, {"nucleus": "⁶⁷Zn of atom 67", "is": "the nearest metal to an H on metal", "neighbours": "O at 1.89, 1.94 and 1.98 Å; H at 1.67 Å; nearest metal Zn at 2.99 Å", "from_the_defect_Å": 1.67, "in_the_perfect_film": "O at 1.89, 1.89, 1.99 and 2.07 Å; nearest metal In at 2.89 Å", "moved_from_there_Å": 0.26, "in_the_perfect_film_in_r²SCAN": {"C_Q_MHz": 27.2, "η": 0.66}, "C_Q_MHz": {"r²SCAN": 13.9, "LAK": 14.1, "HSE06": 14.5}, "η": {"r²SCAN": 0.64, "LAK": 0.62, "HSE06": 0.62}}, {"nucleus": "¹¹⁵In of atom 21", "is": "a metal with a share of the trapped electrons", "neighbours": "O at 2.07, 2.16 and 2.28 Å; nearest metal In at 3.08 Å", "from_the_defect_Å": 2.8, "in_the_perfect_film": "O at 2.09, 2.09, 2.09, 2.15 and 2.21 Å; nearest metal In at 3.14 Å", "moved_from_there_Å": 2.24, "s_electrons_gained_in_r²SCAN": 0.24, "in_the_perfect_film_in_r²SCAN": {"C_Q_MHz": 92, "η": 0.99}, "C_Q_MHz": {"r²SCAN": 293, "LAK": 282, "HSE06": 306}, "η": {"r²SCAN": 0.64, "LAK": 0.68, "HSE06": 0.67}}], "other_atoms_within_4_Å": {"columns": "the atom (and its neighbours), its distance from the defect in Å, C_Q in MHz in the perfect film in r²SCAN, the same here in r²SCAN, LAK and HSE06, and η here in r²SCAN", "rows": ["In 28 (4 O and 1 H, was 5 O) 1.92 175 -175 -173 -184 0.71", "O 120 (In3Zn) 2.41 -3.09 -2.90 -2.73 -3.07 0.43", "O 161 (In2GaZn, was In3Zn) 2.68 -1.50 2.00 1.86 2.10 0.93", "In 33 (5 O, was 6 O) 2.73 -244 -144 -143 -148 0.89", "O 76 (In4) 2.73 -1.04 4.42 3.99 4.60 0.24", "O 92 (In4) 2.91 -2.37 2.48 2.28 2.61 0.59", "O 108 (In2Ga) 2.98 4.65 4.87 4.50 5.11 0.09", "O 80 (InGaZn2) 3.03 3.28 2.53 2.37 2.62 0.43", "O 78 (In3Zn) 3.31 2.95 -3.12 -2.97 -3.24 0.98", "O 148 (In3, was In3Zn) 3.32 2.62 5.08 4.61 5.26 0.36", "Zn 57 (4 O) 3.43 23.1 24.9 25.2 25.4 0.52", "In 32 (4 O) 3.44 -260 -303 -299 -323 0.52", "In 1 (6 O) 3.56 -218 -191 -188 -199 0.74", "O 84 (InZn3, was InZn2) 3.60 2.76 -2.52 -2.29 -2.69 0.83", "O 81 (In2Zn) 3.71 -2.57 -2.08 -1.99 -2.26 0.20", "O 134 (InGaZn, was In2Ga) 3.81 5.30 3.54 3.37 -3.66 0.97", "In 17 (6 O) 3.88 -177 -238 -235 -251 0.51", "Zn 71 (4 O) 3.92 -15.3 13.4 13.6 13.8 0.43", "Zn 58 (4 O) 3.98 -34.2 -22.2 -22.5 -23.2 0.72"]}, "run_times": ["r²SCAN ground state, with core levels and field gradients, in VASP, 2 runs (171 atoms): 644 to 1,080 s each on 16 vCPUs (AMD EPYC, Intel Xeon).", "LAK ground state, with core levels and field gradients, in VASP (171 atoms): 828 s on 16 vCPUs (AMD EPYC).", "HSE06 ground state, with core levels and field gradients, in VASP (171 atoms): 3,475 s on 16 vCPUs (AMD EPYC)."]}